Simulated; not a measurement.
{"formula": "ZrP2O7", "space_group": "Pnnm", "property": "point defect", "of": {"defect": "S on O's site", "site": ["O", "8h", 0.198, 0.933, 0.2691]}, "method": {"name": "DD-RSH-CAM supercell at one k-point, with the atoms held where r²SCAN left them after a search in PBEsol, and corrected for its size", "program": "VASP 6.6.1, with our DFT code for the band gap and the permittivities, and pydefect 0.10.1 for the correction"}, "notes": ["An electron that might trap itself beside it wasn't sought. Only the nearest neighbours are listed, so longer bonds may be left out.", "The remaining notes are on the crystal's structure and ground state.", "A real form can lie above another if it is made at high pressure or temperature. DFT can also misrank two forms, as r²SCAN puts rutile above anatase, and hcp Co above bcc.", "The gap in r²SCAN is typically 20 to 30% too narrow, by our tests."], "caution": "Some of these results are doubtful; see the notes after them.", "values": {"host_band_gap_eV": 9.02, "stable_charges": null, "transition_levels": [{"charges": "+2/+1", "above_valence_band_eV": 2.0, "below_conduction_band_eV": 7.02}, {"charges": "+1/0", "above_valence_band_eV": 3.31, "below_conduction_band_eV": 5.7}, {"charges": "0/-1", "above_valence_band_eV": 7.82, "below_conduction_band_eV": 1.2}, {"charges": "-1/-2", "above_valence_band_eV": null, "below_conduction_band_eV": null}]}, "structure": {"cell": {"a": 6.797, "b": 8.482, "c": 5.442}, "sites": [["Zr", "2a", 0, 0, 0], ["P", "4g", 0.1889, 0.3932, 0], ["O", "2c", 0, 0.5, 0], ["O", "4g", 0.1189, 0.2242, 0], ["O", "8h", 0.198, 0.933, 0.2691]], "relaxed_in": "r²SCAN", "starting_structure": "a measured one from the Crystallography Open Database"}, "ground_state": {"method": "r²SCAN", "program": "our DFT code", "energy_above_hull_meV_per_atom": 19, "magnetic_order": "none"}, "notes_on_the_results": {"notes": ["The perfect crystal gains by a distortion that a defect or a carrier set off in another calculation, so it is probably unstable at 0 K, and these numbers are for the undistorted form.", "Charges from +2 to −2 were calculated, in a supercell of 80 atoms whose images lie 10.9 Å apart. There, at one mean-value k-point, away from Γ, VASP relaxed 20 defect structures with PBEsol, and then, with r²SCAN, the best at each charge that the defect held. A relaxation stops, often at its first step in the second functional, once it is predicted to gain under 4 meV more in the first or 8 meV in the second, and that gain is counted. One that runs out of steps may have up to 50 meV left. The size correction (after Kumagai and Oba) uses a static permittivity of 7.8 to 8.3 by axis. Of three sites it is on the one that is lowest at a charge of 0, by 0.19 and 0.40 eV in PBEsol. Its other charges were started only there, and on another site its levels may differ.", "VASP then ran DD-RSH-CAM on five of the defect's structures and on the perfect cell, with the atoms held. Those are the states that were stable in r²SCAN or might become so, and the hybrid hasn't tested any other charge. The valence-band top is the perfect cell's highest level, moved by r²SCAN's step from its k-point to the true top, and the gap of 9.0 eV is DD-RSH-CAM's by our DFT code. DD-RSH-CAM's share of exact exchange falls from 100% at short range to 37% at long range, which is the inverse of the crystal's electronic permittivity, and is half way between at 0.4 Å. Where a band edge is made of d levels whose shell isn't full, DD-RSH-CAM's gap can be far too wide: by 1 to 3 eV in the monoxides from MnO to NiO (Liu et al., 2020, J. Phys.: Condens. Matter 32, 015502). In our tests it is 0.7 eV too wide in TiO₂, whose shell is empty, and in LiCoO₂, whose cobalt has no moment, it is 6.5 eV where HSE06 gives 4.2.", "The study in r²SCAN has these doubts. At a charge of −2, but for the move of the conduction-band bottom to HSE06's, electrons are bound hardly more deeply than in the perfect crystal, if at all, and may lie on the host. So that charge isn't counted. Whether a charge more negative than 0 is stable isn't known, since that turns on an energy that this method can't give. The hybrid ran only on its structures, so a level beside a charge of −2 isn't settled here either.", "As the Fermi level rises through the gap, the defect's charge seems to go from +2 to +1, then 0, then −1, then −2. (+2/+1) lies 2.00 eV above the valence-band top and 7.02 eV below the conduction-band bottom. (+1/0) lies 3.31 eV above the valence-band top and 5.70 eV below the conduction-band bottom. (0/−1) lies 7.82 eV above the valence-band top and 1.20 eV below the conduction-band bottom. (−1/−2) isn't settled, and came out 8.44 eV above the valence-band top and 0.58 eV below the conduction-band bottom.", "Counting from the valence-band top, the study from r²SCAN's energies, in HSE06's gap of 6.1 eV, has (+2/+1) at 0.54 eV; (+1/0) at 1.48 eV; (0/−2) at 5.87 eV. That puts (+2/+1) 5.53 eV, (+1/0) 4.59 eV and (0/−2) 0.20 eV below HSE06's conduction-band bottom. Not all of that study's levels are settled.", "At a charge of 0, it has 1 P at 2.00 Å and 1 Zr at 2.63 Å, where O had 1 P at 1.51 Å and 1 Zr at 2.07 Å, and lies 1.0 Å off the site. At a charge of −1, with one unpaired electron and 90% of the atoms' spin on one Zr, it has 1 P at 1.99 Å and 1 Zr at 2.56 Å, where O had 1 P at 1.51 Å and 1 Zr at 2.07 Å, and lies 1.0 Å off the site. At a charge of +1, with one unpaired electron and 85% of the atoms' spin on one S, it has 1 P at 2.08 Å and 1 Zr at 2.78 Å, where O had 1 P at 1.51 Å and 1 Zr at 2.07 Å, and lies 1.1 Å off the site. At a charge of −2, it has 1 Zr at 2.23 Å, where O had 1 P at 1.51 Å and 1 Zr at 2.07 Å (of which 1 P is now 3.44 Å away), and lies 1.0 Å off the site, and one P atom has moved 1.8 Å away from the defect's site. At a charge of +2, it has 1 O at 1.73 Å, where O had 1 P at 1.51 Å and 1 Zr at 2.07 Å (of which 1 Zr is now 2.70 Å away and 1 P is now 2.25 Å away), and lies 1.4 Å off the site.", "At a charge of −2, DD-RSH-CAM leaves a force of 1.3 eV/Å, net of any in the perfect cell, on an atom, so that state might gain up to some tenths of an eV by relaxing.", "In the study in r²SCAN, the last hole at a charge of +2 is bound hardly more deeply, if at all, than one that traps itself in the perfect crystal, which gains 0.89 eV with its self-interaction avoided. So it may belong or pass to the host, and that charge may not be stable. In the study in r²SCAN, the last electron at a charge of −1 is bound hardly more deeply, if at all, than one that traps itself in the perfect crystal, which gains 0.84 eV with its self-interaction avoided. So it may belong or pass to the host, and that charge may not be stable.", "The remaining notes are on the crystal's structure and ground state.", "Its volume ends 6% larger than in the measured structure from which it began, which is beyond the usual error.", "The crystal lies 19 meV per atom above another structure of this formula, one built by analogy with a form of HfP₂O₇, in space group P2_1/c."], "on_the_method": {"known_error": "This sort of defect wasn't checked systematically, but donors' levels deeper than 0.1 eV were 0.4 eV from measured ones on average, and anion vacancies' 0.2 eV."}}, "run_times": {"this_property": ["Our DFT code, r²SCAN DFPT permittivity and Born charges with their ground state (20 atoms, 36 k-points, further k-points of its own for the field's response): 10 s on 16 vCPUs (AMD EPYC).", "Our DFT code, RPA@r²SCAN dielectric matrix at one q-point with its ground state (20 atoms, 2 k-points, 1,309 empty bands, 150 eV screening cutoff): 23 s on 16 vCPUs (AMD EPYC).", "Our DFT code, DD-RSH-CAM single point (20 atoms, 24 k-points): 50 s on 16 vCPUs (AMD EPYC).", "Our DFT code, DD-RSH-CAM's screened stand-in single point with band energies (20 atoms, 24 k-points, bands at 3 k-points): 2.3 min on 16 vCPUs (Intel Xeon).", "Our DFT code, r²SCAN single point (20 atoms, 36 k-points): 9 s on 4 vCPUs (Intel Xeon).", "Our DFT code, HSE06 single point with band energies (20 atoms, 24 k-points, bands at 3 k-points): 65 s on 16 vCPUs (Intel Xeon).", "Our DFT code, r²SCAN single point with band energies (20 atoms, 90 k-points, bands at 4 k-points): 20 s on 4 vCPUs (Intel Xeon).", "Our DFT code, r²SCAN DFPT Γ-point phonons, permittivity and Born charges with their ground state (20 atoms, 36 k-points, further k-points of its own for the field's response): 35 s on 16 vCPUs (AMD EPYC).", "pydefect, finite-size charge corrections, 22 runs: 1 to 3 s each on 4 vCPUs (AMD EPYC), summing to 55 s.", "Its runs, timed or not, include those on the perfect crystal, and the semilocal search for the defect's structures."]}}